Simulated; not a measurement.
{"film": "amorphous In–Ga–Zn oxide (In:Ga:Zn = 2:1:1)", "defect": "none", "method": "Plane-wave PAW DFT in VASP 6.6.1, with the potentials In_d, Ga_d_GW, Zn, O and H, at 450 eV, in a periodic amorphous cell of about 72 metal atoms, made self-consistent at the one k-point (¼, ¼, ¼). Each run begins with a rough one in PBEsol, which in a charged cell gives a BRMIX warning, as it starts from neutral atoms. Every run is a single point at a structure that r²SCAN relaxed in our DFT code, in a cell that a learned potential had quenched. r²SCAN and LAK are meta-GGAs, and HSE06 is a screened hybrid. A shift is a core electron's binding energy, as XPS sees it, less its element's mean in the perfect cell. An initial-state shift has no hole, and is that of the depth of r²SCAN's 1s level, for the metals too. A shift with the hole comes from the cost in total energy of taking an electron from one atom's O 1s, In 3d, Ga 2p or Zn 2p shell and out of the cell, while the valence electrons relax, without spin, and the atoms and the other core electrons are held. That cost less the 1s level's depth is set against its mean over eight O, or two atoms of that metal, drawn at random from the perfect cell, and the difference is added to the initial-state shift. So a cell's drawn atoms of one element have the same mean shift in every method, and the methods' agreement on the metals is partly by construction. The crystals were relaxed in r²SCAN in VASP, and then run likewise. In, Ga and Zn count as bonded to O within 2.65, 2.35 and 2.5 Å, and to H within 2.45, 2.2 and 2.25, and H to O within 1.3.", "film's_making": "The film is modelled by 8 cubic, periodic and stoichiometric cells of 171 atoms, with no surface and no hydrogen of their own. A learned potential cooled each from a melt, at 10 K/ps from 1,900 to 700 K, at no pressure. r²SCAN relaxed the cells to zero pressure, though a cube keeps a shear stress of about 1 GPa, and aged them: it put a vacancy (neutral, and +2) or a proton at each O, or a hydride beside each metal atom, relaxed, undid that and relaxed again, and kept any form that was over 0.04 eV lower with no O–O or metal–metal bond. A wider search can still find lower ones. A sputtered or ALD film isn't made so, and its structure may differ.", "known_errors": "An initial-state shift can have the wrong sign beside a defect: in our first 450 or so defects, r²SCAN's hole added 0.4 to 1.0 eV at a hydroxyl, and took 0.3 to 1.0 eV from a metal with trapped electrons, 0.2 ± 0.1 from a hydride's metal and 0.1 ± 0.2 from an O beside a vacancy. Beside a charged defect that was alone, with no free carriers, the shifts would be roughly 0.2 eV higher for each positive charge and lower for each negative one, which can be 100% of them, and that isn't added. The few drawn atoms leave the zero of the shifts with a hole unsure by about 0.04 eV, or 8% of a shift of 0.5 eV. In five defects' cells, a cutoff of 600 eV or four k-points moved r²SCAN's shifts by at most 0.01 eV, or 2% of their mean size. Between gases, such shifts were within about 5% of those of PySCF with all electrons, though each metal had only two or three gases. No larger cell was tried, and no second code has repeated a film.", "lab_check": "Against hydroxyls' measured O 1s shifts in eight crystalline hydroxides and oxyhydroxides, r²SCAN's were 14% (0.16 eV) off on average, mostly too small, which passes our bar of 25%. LAK's and HSE06's were 12% off. In amorphous InGaZnO₄, ZnGa₂O₄ and ZnAl₂O₄, seven separations of O 1s from a metal's line, less the same in that metal's own oxide, were 92% (0.23 eV) off in r²SCAN, which misses that bar, though the sources themselves scatter by 0.1 to 0.3 eV. The shifts of metal–metal bonds in GaSe and InSe had the right sign and were 33% too small, but are too few for a test. No shift at a vacancy or a hydride was checked.", "series": "XPS shifts: perfect cells of amorphous In–Ga–Zn oxide (In:Ga:Zn = 2:1:1)", "cell": {"name": "cell 2", "atoms": "In36 Ga18 Zn18 O99", "side_Å": 13.01, "film's_density_g/cm³": 6.1}, "atoms": [{"line": "In 3d of atom 16", "neighbours": "O at 2.09, 2.10, 2.12, 2.15, 2.25 and 2.53 Å; nearest metal Ga at 3.08 Å", "initial-state_shift_in_r²SCAN_eV": 0.06, "shift_with_the_hole_eV": {"r²SCAN": 0.04, "LAK": 0.05, "HSE06": 0.04}}, {"line": "In 3d of atom 35", "neighbours": "O at 2.02, 2.10, 2.12, 2.14 and 2.17 Å; nearest metal Ga at 3.11 Å", "initial-state_shift_in_r²SCAN_eV": -0.24, "shift_with_the_hole_eV": {"r²SCAN": -0.22, "LAK": -0.23, "HSE06": -0.23}}, {"line": "Ga 2p of atom 48", "neighbours": "O at 1.82, 1.88, 1.90 and 1.94 Å; nearest metal Zn at 3.00 Å", "initial-state_shift_in_r²SCAN_eV": -0.35, "shift_with_the_hole_eV": {"r²SCAN": -0.34, "LAK": -0.35, "HSE06": -0.34}}, {"line": "Ga 2p of atom 52", "neighbours": "O at 1.85, 1.87, 1.93, 1.97 and 2.02 Å; nearest metal Ga at 2.99 Å", "initial-state_shift_in_r²SCAN_eV": -0.14, "shift_with_the_hole_eV": {"r²SCAN": -0.15, "LAK": -0.13, "HSE06": -0.14}}, {"line": "Zn 2p of atom 65", "neighbours": "O at 2.01, 2.09, 2.11, 2.16, 2.19 and 2.22 Å; nearest metal In at 2.99 Å", "initial-state_shift_in_r²SCAN_eV": -0.37, "shift_with_the_hole_eV": {"r²SCAN": -0.28, "LAK": -0.27, "HSE06": -0.29}}, {"line": "Zn 2p of atom 69", "neighbours": "O at 1.92, 1.96, 2.05 and 2.16 Å; nearest metal In at 3.02 Å", "initial-state_shift_in_r²SCAN_eV": 0.19, "shift_with_the_hole_eV": {"r²SCAN": 0.1, "LAK": 0.09, "HSE06": 0.11}}, {"line": "O 1s of atom 89", "neighbours_(and_how_many_O_each_metal_has)": "Ga at 1.80 Å (4 O), Ga at 1.81 Å (4 O), In at 2.60 Å (6 O)", "initial-state_shift_in_r²SCAN_eV": -0.1, "shift_with_the_hole_eV": {"r²SCAN": 0.08, "LAK": 0.13, "HSE06": 0.07}}, {"line": "O 1s of atom 100", "neighbours_(and_how_many_O_each_metal_has)": "Zn at 1.92 Å (4 O), In at 2.12 Å (5 O), In at 2.14 Å (6 O), In at 2.56 Å (6 O)", "initial-state_shift_in_r²SCAN_eV": -0.06, "shift_with_the_hole_eV": {"r²SCAN": -0.2, "LAK": -0.2, "HSE06": -0.2}}, {"line": "O 1s of atom 111", "neighbours_(and_how_many_O_each_metal_has)": "Zn at 1.96 Å (4 O), In at 2.09 Å (6 O), In at 2.10 Å (6 O)", "initial-state_shift_in_r²SCAN_eV": -0.47, "shift_with_the_hole_eV": {"r²SCAN": -0.66, "LAK": -0.69, "HSE06": -0.68}}, {"line": "O 1s of atom 135", "neighbours_(and_how_many_O_each_metal_has)": "Ga at 1.86 Å (4 O), Ga at 1.87 Å (4 O), In at 2.12 Å (6 O)", "initial-state_shift_in_r²SCAN_eV": 0.19, "shift_with_the_hole_eV": {"r²SCAN": 0.39, "LAK": 0.4, "HSE06": 0.41}}, {"line": "O 1s of atom 136", "neighbours_(and_how_many_O_each_metal_has)": "Ga at 1.88 Å (5 O), Zn at 1.95 Å (5 O), In at 2.06 Å (5 O)", "initial-state_shift_in_r²SCAN_eV": -0.54, "shift_with_the_hole_eV": {"r²SCAN": -0.59, "LAK": -0.62, "HSE06": -0.6}}, {"line": "O 1s of atom 145", "neighbours_(and_how_many_O_each_metal_has)": "Ga at 1.87 Å (5 O), Ga at 1.89 Å (4 O), In at 2.12 Å (5 O)", "initial-state_shift_in_r²SCAN_eV": 0.14, "shift_with_the_hole_eV": {"r²SCAN": 0.25, "LAK": 0.26, "HSE06": 0.27}}, {"line": "O 1s of atom 147", "neighbours_(and_how_many_O_each_metal_has)": "Ga at 1.85 Å (5 O), In at 2.08 Å (6 O), In at 2.13 Å (6 O)", "initial-state_shift_in_r²SCAN_eV": -0.78, "shift_with_the_hole_eV": {"r²SCAN": -0.74, "LAK": -0.77, "HSE06": -0.75}}, {"line": "O 1s of atom 161", "neighbours_(and_how_many_O_each_metal_has)": "In at 2.02 Å (5 O), In at 2.14 Å (6 O), In at 2.14 Å (6 O)", "initial-state_shift_in_r²SCAN_eV": -0.37, "shift_with_the_hole_eV": {"r²SCAN": -0.52, "LAK": -0.51, "HSE06": -0.5}}], "initial-state_shifts_of_all_its_atoms_in_r²SCAN_eV": {"In": {"atoms": 36, "standard_deviation": 0.31, "least": -0.59, "most": 0.67, "mean_by_neighbours,_where_three_or_more_have_them": {"the 16 with 5 O": 0.15, "the 18 with 6 O": -0.14}}, "Ga": {"atoms": 18, "standard_deviation": 0.23, "least": -0.39, "most": 0.35, "mean_by_neighbours,_where_three_or_more_have_them": {"the 12 with 4 O": -0.02, "the 6 with 5 O": 0.03}}, "Zn": {"atoms": 18, "standard_deviation": 0.34, "least": -0.61, "most": 0.85, "mean_by_neighbours,_where_three_or_more_have_them": {"the 13 with 4 O": -0.05}}, "O": {"atoms": 99, "standard_deviation": 0.35, "least": -0.84, "most": 1.22, "mean_by_neighbours,_where_three_or_more_have_them": {"the 7 with In2Ga": 0.02, "the 14 with In2GaZn": 0.24, "the 8 with In2Zn": -0.32, "the 5 with In2Zn2": -0.27, "the 4 with In3": -0.38, "the 13 with In3Ga": 0.08, "the 14 with In3Zn": 0.08, "the 6 with InGa2": -0.04, "the 3 with InGa2Zn": 0.4, "the 13 with InGaZn": -0.08}}}, "mean_binding_energy_of_O_1s_less_a_metal_line's,_less_the_same_in_its_crystalline_oxide_eV": {"In 3d, against In₂O₃": {"r²SCAN": 0.03, "LAK": 0.04, "HSE06": 0.01}, "Ga 2p, against β-Ga₂O₃": {"r²SCAN": -0.3, "LAK": -0.29, "HSE06": -0.3}, "Zn 2p, against ZnO": {"r²SCAN": -0.44, "LAK": -0.46, "HSE06": -0.39}}, "mean_seconds_for_one_hole_on_16_vCPUs,_with_the_last_two_starting_from_r²SCAN's_orbitals": {"the start in PBEsol": 261, "r²SCAN": 421, "LAK": 536, "HSE06": 2847}, "run_times": ["r²SCAN ground state, with core levels and field gradients, in VASP (171 atoms): 487 s on 16 vCPUs (AMD EPYC).", "single points with a core hole in r²SCAN, then LAK, then HSE06, in VASP, 14 runs (171 atoms): 2,677 to 5,931 s each on 16 vCPUs (AMD EPYC, Intel Xeon).", "LAK ground state, with core levels and field gradients, in VASP (171 atoms): 765 s on 16 vCPUs (AMD EPYC).", "HSE06 ground state, with core levels and field gradients, in VASP (171 atoms): 2,689 s on 16 vCPUs (Intel Xeon)."]}